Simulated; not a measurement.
{"material": "AlN with Li on 16.7% of the cation sites and P on 16.7% of the cation sites, stress-free", "series": ["AlN with 8 Li on cation sites and 8 X on cation sites, in a cell of 48 formula units, stress-free: the element X changes", "AlN with n Li on cation sites and n P on cation sites, in a cell of 48 formula units, stress-free: the number n changes"], "method": "Plane-wave PAW DFT in our DFT code, with static nuclei, in a neutral periodic cell of 48 formula units, Al32Li8P8N48. Structures were searched with the learned potential PET-MAD, which also proposed the steps, and relaxed on r²SCAN+rVV10's forces at the k-point (¼, ¼, ¼). Values in r²SCAN, PBEsol and LDA are each relaxed again in that functional, on its own lattice, and HSE06's are single points on the r²SCAN+rVV10 structures. Energies, gaps and charges are taken on four k-points that include Γ, after a search for lower electronic states, which also tries spin in the main method, and in the others if the gap is narrow. A gap is between the last filled and the first empty level there, a defect's included. The smooth cutoff is centred at 570 eV, or 510 eV in HSE06. The cell's size and c/a are free, and it keeps its hexagonal shape. The cations are in one fixed quasi-random arrangement. Coordinations are Hoppe's effective ones, with their weighted bond lengths. The dopants' and vacancies' sites aren't searched again in the reversed state, so it can differ in energy. Uniform reversal is a climbing elastic band on which the columns of atoms along c are held in step. The atoms are otherwise free. A barrier is its top over the starting state. That top wasn't tested for a second unstable direction, so a lower way may lie beside it. The polarisation is half the charge that a reversal moves along c, by Berry phases. Those phases, and the images' and the reversed state's energies, are at (¼, ¼, ¼). The steepest slope is the field along c at which the band's own path would run downhill throughout. Nothing is relaxed in a field, so it only estimates the intrinsic coercive field. Real films switch by nuclei and moving walls, at lower fields. The free path holds no atoms, and its barrier depends on the cell's size. It was searched with PET-MAD, on which its way between the saddles rests. The other methods have only the saddle that is highest in the main one.", "known_errors": ["The checks against measurements give mean differences, for r²SCAN+rVV10 unless another method is named. Our marks were set beforehand. A value's is in brackets, and changes between compositions or stresses have to be within 50% of their size, with 80% going the right way.", "The polarisation, against the remanent one of AlScN, AlBN, AlYN, AlGdN, GaScN and ZnMgO films: 7% off on 15 values (mark 10%); the changes are 37% off; 6 of 6 go the right way. This met our marks.", "The steepest slope of a uniform reversal's energy against its polarisation, in stress-free cells, against alloy films' coercive fields: 4.0 times as large on 9 values (mark 50%). This missed our marks. In clamped AlScN it's 6 times. Films switch by nuclei and moving walls.", "That slope's relative changes, against those of coercive fields: the changes are 39% off; 12 of 14 go the right way. This met our marks.", "Barriers have no measured values. Other dopants weren't checked, nor the effects of vacancies.", "VASP's r²SCAN+rVV10 differs by 1% on 6 barriers (of 228 meV per formula unit on average).", "In undoped crystals, on 24 barriers (of 409 meV per formula unit on average), the differences from the RPA are 3% for r²SCAN+rVV10, 4% for r²SCAN, 8% for PBEsol, 4% for LDA and 2% for HSE06.", "The free path is searched twice, the second time harder, and the lower sound one is kept. ", "Our DFT code warns that the Berry phases' mesh is coarse, but 2×2×4 k-points changed 7 polarisations by 0.2% at most.", "Another quasi-random arrangement of the dopants changed 12 uniform barriers by 4% on average, and 19 meV per formula unit at most."], "doubts": ["Some of these results are doubtful; see the notes after them."], "starting_state": {"r²SCAN+rVV10": {"a_A": 3.092, "c_A": 4.92, "c_over_a": 1.591, "mean_u": 0.3807, "least_and_most_buckling_of_a_column_A": [0.43, 0.75], "volume_per_cation_site_A3": 20.37, "by_element": {"Al": {"coordination": 3.6, "bond_A": 1.865, "bader_charge_e": 2.5}, "Li": {"coordination": 3.5, "bond_A": 1.97, "bader_charge_e": 0.87}, "P": {"coordination": 3.6, "bond_A": 1.658, "bader_charge_e": 3.45}, "N": {"coordination": 3.2, "bond_A": 1.804, "bader_charge_e": -2.38}}}, "gap_eV": {"r²SCAN+rVV10": 0.63, "HSE06": 1.45}}, "uniform_reversal": {"by the layered hexagonal structure": {"motion": "Each buckled layer flattens, and buckles the other way.", "barrier_meV_per_formula_unit": {"r²SCAN+rVV10": 213.2, "r²SCAN": 223.3, "PBEsol": 170.4, "LDA": 163.6, "HSE06": 209.9}, "polarisation_uC_per_cm2": {"r²SCAN+rVV10": 137.5, "r²SCAN": 137.4, "PBEsol": 136.3, "LDA": 138.2}, "steepest_slope_as_a_field_there_and_back_MV_per_cm": {"r²SCAN+rVV10": [23.2, 27.3], "r²SCAN": [24.2, 28.7], "PBEsol": [19.1, 22.5], "LDA": [18.6, 21.9]}, "reversed_state's_energy_meV_per_formula_unit": {"r²SCAN+rVV10": 4.1, "r²SCAN": 3.7, "PBEsol": 4.3, "LDA": 4.5}, "r²SCAN+rVV10": {"anions'_mean_travel_against_the_cations_A": 1.16, "effective_charge_of_an_anion_over_that_travel_e": -3.02, "images": {"charge_switched_uC_per_cm2": [0.0, 7.6, 19.4, 37.7, 64.1, 101.3, 151.7, 190.6, 221.5, 244.1, 259.6, 269.3, 275.1], "energy_meV_per_formula_unit": [0.0, 10.5, 43.7, 93.5, 140.0, 189.2, 213.5, 197.6, 151.3, 98.6, 49.2, 15.7, 4.1], "largest_force_left_eV_per_A": 0.05}}, "top": {"r²SCAN+rVV10": {"a_A": 3.272, "c_A": 4.119, "c_over_a": 1.259, "mean_u": 0.5094, "least_and_most_buckling_of_a_column_A": [-0.08, 0.17], "volume_per_cation_site_A3": 19.1, "by_element": {"Al": {"coordination": 4.2, "bond_A": 1.915, "bader_charge_e": 2.52}, "Li": {"coordination": 4.2, "bond_A": 2.011, "bader_charge_e": 0.87}, "P": {"coordination": 3.9, "bond_A": 1.707, "bader_charge_e": 3.36}, "N": {"coordination": 3.8, "bond_A": 1.856, "bader_charge_e": -2.38}}}, "gap_eV": {"r²SCAN+rVV10": 0.92, "HSE06": 1.7}}}}, "lowest_free_path_found": {"search": "PET-MAD relaxed 10 paths, towards 1 reversed state. The one that was kept, by its r²SCAN+rVV10 top, began as the route by the layered hexagonal structure, taken by single columns. It has 9 high summits in PET-MAD, of which r²SCAN+rVV10 refined 2.", "barrier_meV_per_formula_unit": {"r²SCAN+rVV10": 46.7, "HSE06": 44.5}, "PET-MAD": {"deepest_well_on_the_way_under_both_polar_states_meV_per_formula_unit": 31}, "r²SCAN+rVV10": {"barrier_eV_per_cell": 2.24, "barrier_over_the_lowest_uniform_one": 0.22, "columns_at_the_top": {"under a fifth of the way": 0, "on their way": 0, "over four fifths of the way": 24}}, "top": {"r²SCAN+rVV10": {"a_A": 3.1, "c_A": 4.917, "c_over_a": 1.586, "mean_u": 0.6144, "least_and_most_buckling_of_a_column_A": [-0.76, -0.02], "volume_per_cation_site_A3": 20.47, "by_element": {"Al": {"coordination": 3.7, "bond_A": 1.862, "bader_charge_e": 2.5}, "Li": {"coordination": 3.4, "bond_A": 1.995, "bader_charge_e": 0.87}, "P": {"coordination": 3.7, "bond_A": 1.676, "bader_charge_e": 3.4}, "N": {"coordination": 3.3, "bond_A": 1.812, "bader_charge_e": -2.38}}}, "gap_eV": {"r²SCAN+rVV10": 1.5, "HSE06": 2.32}}}, "changes": {"from": "AlN, stress-free", "the barrier to uniform reversal by the layered hexagonal structure, in meV per formula unit": {"r²SCAN+rVV10": -13.0, "r²SCAN": -11.5, "PBEsol": -24.1, "LDA": -30.5, "HSE06": -13.7, "methods_agree_on_the_sign": "yes"}, "the barrier on the lowest free path found, in meV per formula unit": {"r²SCAN+rVV10": -48.3, "HSE06": -47.5, "methods_agree_on_the_sign": "yes among these, but there is no value in r²SCAN, PBEsol and LDA"}, "the polarisation that reverses by the layered hexagonal structure, in μC/cm²": {"r²SCAN+rVV10": 2.5, "r²SCAN": 2.7, "PBEsol": 2.5, "LDA": 2.2, "methods_agree_on_the_sign": "yes"}}, "r²SCAN+rVV10_structure_at_the_top_by_the_layered_hexagonal_structure": {"cell_A": [[9.816, 0.0, 0.0], [0.0, 11.335, 0.0], [0.0, 0.0, 8.238]], "fractional_positions": {"Al": "0.0038 0.9896 0.9667; 0.1727 0.2476 0.9715; 0.0143 0.1578 0.2163; 0.0023 0.9901 0.4647; 0.1734 0.2461 0.4609; 0.0034 0.1627 0.7165; 0.1573 0.4105 0.7185; 0.9977 0.6726 0.2136; 0.1865 0.9107 0.2174; 0.0119 0.5018 0.4568; 0.9818 0.6656 0.7201; 0.1792 0.9211 0.7175; 0.3394 0.1698 0.2289; 0.4840 0.4186 0.2214; 0.4889 0.2538 0.5051; 0.3283 0.4997 0.9316; 0.4967 0.7539 0.9535; 0.5030 0.9414 0.2091; 0.5016 0.7537 0.4824; 0.5039 0.9239 0.7232; 0.8359 0.2498 0.9653; 0.6545 0.1822 0.2203; 0.6701 0.0050 0.4672; 0.8361 0.2476 0.4687; 0.6677 0.1693 0.7174; 0.8352 0.4158 0.7061; 0.6604 0.4939 0.9506; 0.8266 0.9279 0.1935; 0.6571 0.5006 0.4848; 0.8215 0.7595 0.4709; 0.6714 0.6693 0.7240; 0.8294 0.9192 0.7367", "Li": "0.1706 0.4127 0.2160; 0.3579 0.0100 0.9611; 0.3475 0.0045 0.4724; 0.3272 0.1553 0.7063; 0.4982 0.4262 0.7151; 0.3434 0.6699 0.7214; 0.6662 0.0049 0.9672; 0.8136 0.7566 0.9922", "P": "0.0085 0.4989 0.9720; 0.1706 0.7384 0.9338; 0.1653 0.7407 0.4993; 0.4957 0.2631 0.9344; 0.3308 0.6552 0.2209; 0.3250 0.5021 0.5038; 0.8344 0.4223 0.2245; 0.6627 0.6565 0.2137", "N": "0.0136 0.9880 0.2231; 0.1664 0.2470 0.2164; 0.9978 0.1628 0.4639; 0.1777 0.4288 0.4783; 0.0089 0.9969 0.7200; 0.1526 0.2544 0.7282; 0.9967 0.1606 0.9800; 0.1520 0.4282 0.9653; 0.9789 0.5024 0.2118; 0.1859 0.7326 0.2303; 0.0169 0.6675 0.4683; 0.1613 0.8796 0.4749; 0.9930 0.5022 0.7344; 0.1529 0.7394 0.7189; 0.0253 0.6517 0.9763; 0.1544 0.8732 0.9715; 0.3305 0.0058 0.2154; 0.4994 0.2644 0.2280; 0.3346 0.1780 0.4659; 0.4759 0.4418 0.4666; 0.3375 0.9870 0.7277; 0.5117 0.2610 0.7277; 0.3557 0.1998 0.9810; 0.4923 0.4164 0.9771; 0.3281 0.5153 0.2333; 0.4890 0.7107 0.2376; 0.3137 0.6582 0.4699; 0.5182 0.9081 0.4540; 0.3170 0.5010 0.7114; 0.5127 0.7481 0.7181; 0.3164 0.6672 0.9785; 0.5140 0.9030 0.9925; 0.6764 0.0225 0.2309; 0.8322 0.2774 0.2177; 0.6665 0.1833 0.4758; 0.8413 0.4237 0.4564; 0.6707 0.0076 0.7090; 0.8389 0.2550 0.7250; 0.6509 0.2061 0.9746; 0.8512 0.4319 0.9869; 0.6793 0.4953 0.2264; 0.8145 0.7344 0.2230; 0.6642 0.6608 0.4460; 0.8369 0.9176 0.4683; 0.6803 0.5056 0.7197; 0.8287 0.7488 0.6996; 0.6447 0.6510 0.0043; 0.8420 0.9176 0.9713"}}, "notes_on_the_results": {"doubts": ["r²SCAN+rVV10 found no saddle near the free path's top, which was only relaxed across PET-MAD's path, and wasn't relaxed in other functionals."]}, "run_times": ["one route's r²SCAN+rVV10 relaxations and elastic bands in our DFT code, with starts and steps from PET-MAD (96 atoms): 887 s on 8 vCPUs (AMD EPYC 9755).", "a search for paths with PET-MAD, and its r²SCAN+rVV10 saddles in our DFT code, 2 runs (96 atoms): 2,718 to 6,475 s each on 16 vCPUs (Intel Xeon 6975P-C, Intel Xeon Platinum 8488C).", "r²SCAN+rVV10 single points in our DFT code, with a search for lower electronic states and Bader charges (96 atoms): 452 s on 8 vCPUs (AMD EPYC 9755).", "the phases, bands and saddle relaxed again in r²SCAN, in our DFT code, with steps from PET-MAD (96 atoms): 523 s on 8 vCPUs (AMD EPYC 9755).", "r²SCAN single points in our DFT code, with a search for lower electronic states (96 atoms): 161 s on 8 vCPUs (AMD EPYC 9755).", "the phases, bands and saddle relaxed again in PBEsol, in our DFT code, with steps from PET-MAD (96 atoms): 576 s on 8 vCPUs (AMD EPYC 9755).", "PBEsol single points in our DFT code, with a search for lower electronic states (96 atoms): 187 s on 8 vCPUs (AMD EPYC 9755).", "the phases, bands and saddle relaxed again in LDA, in our DFT code, with steps from PET-MAD (96 atoms): 455 s on 8 vCPUs (AMD EPYC 9755).", "LDA single points in our DFT code, with a search for lower electronic states (96 atoms): 167 s on 8 vCPUs (AMD EPYC 9755).", "HSE06 single points in our DFT code, with a search for lower electronic states (96 atoms): 62 s on one H100.", "r²SCAN+rVV10 single points in our DFT code, with a search for lower electronic states and Berry phases (96 atoms): 151 s on 8 vCPUs (AMD EPYC 9755).", "r²SCAN single points in our DFT code, with a search for lower electronic states and Berry phases (96 atoms): 124 s on 8 vCPUs (AMD EPYC 9755).", "PBEsol single points in our DFT code, with a search for lower electronic states and Berry phases (96 atoms): 144 s on 8 vCPUs (AMD EPYC 9755).", "LDA single points in our DFT code, with a search for lower electronic states and Berry phases (96 atoms): 102 s on 8 vCPUs (AMD EPYC 9755)."]}